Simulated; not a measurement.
{"subject": "Diffusion of one Co adatom on Os(0001)", "series": ["Adatoms on Os(0001), in which the adatom changes", "Co adatoms on metals' close-packed faces, in which the substrate's metal changes"], "substrate": "The cell has Os₆₄ and one adatom, in 10.92 × 10.92 Å at 60°, and is 22.0 Å high. It was cut from the hcp crystal (a = 2.731 Å in r²SCAN+rVV10, and r²SCAN+rVV10's c/a of 1.578), with close-packed rows along x, and its lowest 32 atoms are held. The clean slab was relaxed in each semilocal method, also from one random shake, which found nothing lower by over 0.02 eV. No other reconstruction was tried, whatever the real face does.", "method": {"r²SCAN+rVV10": "Plane-wave PAW in the DFT code, with a cutoff of 570 eV (the middle of a smooth one), 3 × 3 k-points centred on Γ, Gaussian smearing of 0.15 eV extrapolated to zero, and a dipole correction. Spin is collinear, with a free moment. Each site and saddle is converged to 0.03 eV/Å on DFT's own forces, and each saddle's DFT curvature along its path is negative or nearly zero, unless a doubt says otherwise. Forces had an SCF tolerance of 1e-6 eV an atom, which is looser than the default. Each energy had the default, and the program's search for lower electronic states.", "PBEsol": "Converged in the same way at its own lattice constant (-0.1%), with a cutoff of 420 eV. Its points began at r²SCAN+rVV10's, and it had no search of its own for other sites or paths.", "RPBE": "Converged in the same way at its own lattice constant (+1.2%), with a cutoff of 420 eV. Its points began at r²SCAN+rVV10's, and it had no search of its own for other sites or paths.", "search": "The learned potential PET-OMat-S v1.0.0, corrected to this case's 11 r²SCAN+rVV10 points, proposed the structures. From 6 unlike places it found 2 sites and traced 2 paths between sites, and 4 exchanges with one surface atom, of which DFT followed the lowest if it came within about 0.6 eV of the hops. Every energy here is DFT's, but which sites a saddle joins, and the stability of each point in other directions, rest on that corrected potential. An exchange that DFT didn't follow can still end far below the adatom's lowest site.", "left_out": "The energies have no zero-point or thermal part, and no spin–orbit coupling. The cell is neutral, and the surface has no defects but those named."}, "known_errors": ["Against 87 measured barriers on flat faces, mostly of metals, r²SCAN+rVV10's median error is 26% (0.08 eV), more often too high than too low, which misses our mark of 20%. Between cases that share an adatom or a substrate and differ by over 0.1 eV, it has the right order in 169 of 186 pairs, with a mean error of 47% of the mean difference. The measurements have errors too, and those of different laboratories sometimes differ severalfold. On the 67 that all three have, the median errors are 25% in r²SCAN+rVV10, 26% in PBEsol and 19% in RPBE.", "Against 26 measured adsorption energies of metal atoms, nearly all on metals, r²SCAN+rVV10's median error is 26% (0.53 eV; always guessing the measured median gives 15%), and it binds too strongly in 21. That misses our mark of 10%.", "A harder search from other starts, begun on another potential, was made for 24 random cases of this sort. It changed none of 31 barriers by over 0.03 eV, and 2 more had a value in only one of the searches. Rearranged structures are only met by chance, and it met one over 0.1 eV below the usual search's lowest in 1 of those cases. In one its lowest site was 1.6 eV (20%) higher.", "In 15 random cases on flat metals, two more layers with a finer k-mesh and more vacuum changed barriers by a mean of 0.01 eV (2% of their mean size) and at most 0.03 eV, and adsorption energies by a mean of 0.04 eV (1% or less of their mean size) and at most 0.14 eV. In 1 case the larger cell gave no barrier. In one more the two cells' lowest sites were unlike structures, 2.8 eV apart.", "In 11 random cases on flat metals, a wider cell changed barriers by a mean of 0.01 eV (3% of their mean size) and at most 0.07 eV, and adsorption energies by a mean of 0.04 eV (1% of their mean size) and at most 0.11 eV. In one more the two cells' lowest sites were unlike structures, 1.1 eV apart."], "meanings": "An adsorption energy is from the clean slab and the free atom, and is negative where the atom binds. A barrier for hopping is the highest saddle on the lowest route that was found from the adatom's lowest site to a copy of it, less that site's energy. A structure counts as rearranged, and not as a site, if an atom of the slab has left its place, or if the adatom lies over 2 Å below where it would touch the slab from above (by covalent radii).", "energies_eV": {"barrier for hopping, in the easiest direction": {"r²SCAN+rVV10": 0.259, "PBEsol": 0.392, "RPBE": 0.301}, "adsorption energy": {"r²SCAN+rVV10": -4.336, "PBEsol": -5.104, "RPBE": -3.844}}, "agreement_between_methods": ["The barrier for hopping spans 0.133 eV among these 3 methods, or 42% of their mean size.", "The adsorption energy spans 1.260 eV among these 3 methods, or 28% of their mean size.", "They agree on the sign of each energy that more than one of them gives."], "rates_per_second": {"about": "At 25, 100, 250 and 400 °C, for crossing one copy of that saddle from the site that its barrier counts from, by transition-state theory with no tunnelling or recrossing. Every method takes r²SCAN+rVV10's prefactors, which treat the adatom alone, on a held slab, as a quantum harmonic oscillator. The prefactors haven't been checked against measurements, and an error of 0.1 eV in a barrier changes a rate 49-fold at 25 °C and 5.6-fold at 400 °C.", "hopping, in the easiest direction": {"prefactor": "3.1e12, 3.1e12, 3.1e12, 3.1e12 (from vibrations of 3.6, 3.6 and 6.2 THz at the site, and 4.2 and 6.2 THz across the saddle)", "r²SCAN+rVV10": "1.3e8, 9.9e8, 9.9e9, 3.6e10", "PBEsol": "7.4e5, 1.6e7, 5.2e8, 3.6e9", "RPBE": "2.5e7, 2.7e8, 3.9e9, 1.7e10", "fastest_over_slowest": "1.8e2, 63, 19, 9.9"}}, "routes_in_r²SCAN+rVV10": {"barrier for hopping, in the easiest direction": "Routes of this height span the whole plane. On the corrected potential one of them has 2 moves, of 1.6 and 1.6 Å, and advances by (2.7, 0.0) Å."}, "sites_and_saddles_in_r²SCAN+rVV10": {"lowest site": {"place": "an hcp hollow (above an atom of the second layer)", "nearest_neighbours_A": "1 Os at 2.44, 2 Os at 2.45", "height_over_the_clean_slab's_outermost_atom_A": 1.82, "most_displaced_atom_of_the_slab": "Os, by 0.09 Å", "adatom's_Bader_charge_e": 0.29, "adatom's_Hirshfeld_moment_muB": 2.11, "cell's_moment_muB": 2.23, "change_in_the_work_function_eV": -0.54, "atoms_around_the_adatom_A": "Co 0.00 0.00 0.00; Os 1.44 -0.83 -1.79; Os -1.44 -0.83 -1.79; Os 0.00 1.66 -1.79; Os 0.00 -3.16 -1.82; Os 2.74 1.58 -1.82; Os -2.74 1.58 -1.82; Os 0.00 0.00 -3.91"}, "saddle of the hop": {"energy_over_the_lowest_site_eV": 0.259, "place": "a bridge", "nearest_neighbours_A": "1 Os at 2.39, 1 Os at 2.40", "height_over_the_clean_slab's_outermost_atom_A": 1.92, "most_displaced_atom_of_the_slab": "Os, by 0.09 Å", "adatom's_Bader_charge_e": 0.32, "adatom's_Hirshfeld_moment_muB": 2.15, "cell's_moment_muB": 2.19, "change_in_the_work_function_eV": -0.61, "adatom's_rough_share_of_the_motion_along_the_path": 0.97, "atoms_around_the_adatom_A": "Co 0.00 0.00 0.00; Os 0.84 1.18 -1.90; Os -0.61 -1.32 -1.91; Os -1.92 1.10 -1.88; Os 2.17 -1.26 -1.89; Os -0.56 3.48 -1.92; Os -3.30 -1.26 -1.92; Os 0.81 -0.47 -4.01; Os 3.55 1.11 -1.92; Os 0.81 -3.64 -1.92"}, "other site 1": {"energy_over_the_lowest_site_eV": 0.155, "place": "an fcc hollow (above no atom of the second layer)", "nearest_neighbours_A": "3 Os at 2.49", "height_over_the_clean_slab's_outermost_atom_A": 1.93, "most_displaced_atom_of_the_slab": "Os, by 0.05 Å", "adatom's_Bader_charge_e": 0.32, "adatom's_Hirshfeld_moment_muB": 2.11, "cell's_moment_muB": 2.07, "change_in_the_work_function_eV": -0.6, "atoms_around_the_adatom_A": "Co 0.00 0.00 0.00; Os 1.39 0.81 -1.90; Os 0.00 -1.61 -1.90; Os -1.40 0.81 -1.90; Os 2.73 -1.58 -1.92; Os 0.00 3.16 -1.92; Os -2.74 -1.58 -1.92"}}, "clean_surface": {"work_function_eV": {"r²SCAN+rVV10": 5.48, "PBEsol": 5.47, "RPBE": 5.2}, "top_layer's_d_band_centre_from_the_Fermi_level_eV": {"r²SCAN+rVV10": {"Os": -1.7}}}, "free_atom": {"moment_muB": {"r²SCAN+rVV10": 3.0, "PBEsol": 3.0, "RPBE": 3.0}}, "run_times": ["r²SCAN+rVV10 relaxation of a bulk metal in the DFT code (2 atoms): 18 s on 8 vCPUs (AMD EPYC).", "r²SCAN+rVV10 relaxation of a clean slab (64 atoms): 483 s on 16 vCPUs (AMD EPYC).", "search for sites and paths on the learned potential PET-OMat-S v1.0.0 (65 atoms): 177 s on 8 vCPUs (AMD EPYC).", "r²SCAN+rVV10 single points that steer the search in the DFT code, 2 runs (65 atoms): 360 to 1,024 s each on 16 vCPUs (Intel Xeon).", "search for sites and paths on the learned potential PET-OMat-S v1.0.0, corrected to the DFT points so far, 2 runs (65 atoms): 94 to 146 s each on 8 vCPUs (AMD EPYC, Intel Xeon).", "r²SCAN+rVV10 points that settle a minimum, and its search for lower states, in the DFT code, 2 runs (65 atoms): 1,541 to 1,726 s each on 16 vCPUs (Intel Xeon).", "r²SCAN+rVV10 points that settle a saddle, and its search for lower states, in the DFT code (65 atoms): 3,297 s on 16 vCPUs (AMD EPYC).", "r²SCAN+rVV10 single point of a clean slab, with the search for lower states, in the DFT code (64 atoms): 1,715 s on 16 vCPUs (Intel Xeon).", "r²SCAN+rVV10 states of a free atom in the DFT code (1 atoms): 275 s on 8 vCPUs (AMD EPYC).", "r²SCAN+rVV10 single points for the adatom's vibrations in the DFT code, 2 runs (65 atoms): 922 to 1,250 s each on 16 vCPUs (AMD EPYC).", "PBEsol relaxation of a bulk metal in the DFT code (2 atoms): 9 s on 8 vCPUs (AMD EPYC).", "PBEsol relaxation of a clean slab, 2 runs (64 atoms): 23 to 319 s each on 16 vCPUs (AMD EPYC).", "PBEsol single point of a clean slab, with the search for lower states, in the DFT code (64 atoms): 318 s on 16 vCPUs (AMD EPYC).", "PBEsol states of a free atom in the DFT code (1 atoms): 26 s on 8 vCPUs (AMD EPYC).", "PBEsol points that settle a minimum, and its search for lower states, in the DFT code, 2 runs (65 atoms): 192 to 652 s each on 16 vCPUs (AMD EPYC, Intel Xeon).", "PBEsol points that settle a saddle, and its search for lower states, in the DFT code (65 atoms): 423 s on 16 vCPUs (AMD EPYC 9755).", "RPBE relaxation of a bulk metal in the DFT code (2 atoms): 9 s on 8 vCPUs (AMD EPYC).", "RPBE relaxation of a clean slab, 2 runs (64 atoms): 32 to 323 s each on 16 vCPUs (AMD EPYC).", "RPBE single point of a clean slab, with the search for lower states, in the DFT code (64 atoms): 361 s on 16 vCPUs (AMD EPYC).", "RPBE states of a free atom in the DFT code (1 atoms): 30 s on 8 vCPUs (AMD EPYC).", "RPBE points that settle a minimum, and its search for lower states, in the DFT code, 2 runs (65 atoms): 300 to 817 s each on 16 vCPUs (AMD EPYC, Intel Xeon).", "RPBE points that settle a saddle, and its search for lower states, in the DFT code (65 atoms): 219 s on 16 vCPUs (AMD EPYC)."]}